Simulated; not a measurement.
{"formula": "SrLa2Mg3", "space_group": "P4/mmm", "property": "relaxed structure and formation energy", "method": {"name": "r²SCAN", "program": "dft", "known_error": "On alloys and other crystals with few anions or none in our tests, it missed measured formation enthalpies by 0.05 eV per atom and volumes by 1.5% on average. Its competing phases and elements may have used any of our builds. Put on one zero, their energies agreed within 0.13 meV per atom in nine of ten, but about one magnetic run in fifty ended in another state."}, "notes": ["A learned potential took the relaxation's first steps, and DFT finished it. No distortion of lower symmetry was looked for, except any that an order of spins or orbitals brings, so the crystal may be unstable against one.", "The hull is built from a list of measured and predicted phases of these elements, in the same method. Most of those were relaxed by a learned potential and then loosely by DFT, which in a few left the potential's cell as it was.", "The states at the Fermi level are averaged over about 0.1 eV.", "A label such as Mg1 counts that element's sites, in the structure's order.", "The formation energy is relative to fcc Sr (ferromagnetic in r²SCAN, unlike the real metal; the moments lower that metal by about 8 meV per Sr atom), double hcp La and hcp Mg.", "Our list of phases has no other structure of this formula, so none was compared."], "values": {"formation_energy_eV_per_atom": -0.094, "energy_above_hull_meV_per_atom": 23, "cohesive_energy_eV_per_atom": 2.56, "band_gap_eV": 0.0, "states_at_fermi_level_per_eV_per_atom": 0.84, "unenhanced_sommerfeld_coefficient_mJ_per_K2_per_mol_of_atoms": 1.97, "density_g_per_cm3": 3.64, "volume_Å3_per_atom": 33.3, "magnetic_order": "none", "dimensions_of_bonding": 3, "is_polar": false, "nearest_neighbours_Å": {"La–Mg": 3.44, "Sr–Mg": 3.63}, "neighbours": {"Sr": "8 Mg at 3.63 Å, 4 Sr at 4.05 Å and 2 La at 4.20 Å", "La": "8 Mg (4 at 3.44 and 4 at 3.47 Å), 5 La (1 at 3.80 and 4 at 4.05 Å) and 1 Sr at 4.20 Å", "Mg1": "8 La at 3.44 Å", "Mg2": "4 La at 3.47 Å and 4 Sr at 3.63 Å"}, "shortest_distances_of_other_pairs_Å": {"Mg–Mg": 3.86}, "lowest_mixture_of_other_formulas": [{"formula": "LaMg2", "space_group": "Fd-3m", "share_of_atoms": 0.5, "formation_energy_eV_per_atom": -0.15, "structure_is_from": "the Materials Project"}, {"formula": "LaMg", "space_group": "Pm-3m", "share_of_atoms": 0.333, "formation_energy_eV_per_atom": -0.125, "structure_is_from": "the Materials Project"}, {"formula": "Sr", "share_of_atoms": 0.167}], "energy_above_that_mixture_meV_per_atom": 23}, "structure": {"cell": {"a": 4.048, "c": 12.193}, "sites": [["Sr", "1a", 0, 0, 0], ["La", "2g", 0, 0, 0.3442], ["Mg", "1d", 0.5, 0.5, 0.5], ["Mg", "2h", 0.5, 0.5, 0.1833]], "relaxed_in": "r²SCAN", "before_relaxation": {"source": "a calculated one from the Alexandria database", "space_group": "P4/mmm", "cell": {"a": 4.033, "c": 12.149}, "sites": [["Sr", "1a", 0, 0, 0], ["La", "2g", 0, 0, 0.3432], ["Mg", "1d", 0.5, 0.5, 0.5], ["Mg", "2h", 0.5, 0.5, 0.1835]]}}, "notes_on_the_results": {"notes": ["The relaxed crystal is itself among the listed phases, one from Alexandria.", "No lower state came from starting with parallel or opposed spins."]}, "run_times": {"relaxation_and_ground_state": ["The learned potential PET-MAD, first guess at the structure, which DFT may not use (6 atoms): 10 s on 4 vCPUs (AMD EPYC).", "r²SCAN single point, 11 runs: from 7 s (6 atoms, 144 k-points, light settings) to 30 s (12 atoms, 72 k-points, spin-polarised, light settings) on 4 vCPUs (AMD EPYC), summing to 3.4 min.", "r²SCAN relaxation (6 atoms, 243 k-points, 4 steps): 14 s on 4 vCPUs (AMD EPYC).", "r²SCAN single point with band energies (6 atoms, 256 k-points, bands at 130 k-points): 14 s on 4 vCPUs (AMD EPYC).", "Together these used 16 vCPU-minutes."]}}